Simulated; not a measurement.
{"formula": "GaAlS3", "space_group": "P2_1/m", "property": "band gap", "method": {"name": "HSE06, without phonons or spin–orbit coupling, but for the values that name the coupling", "program": "dft", "known_error": "In our tests on 150 semiconductors to which it gave 1 to 4 eV, HSE06 missed the measured gap by 0.3 eV on average, and was up to about 1 eV too narrow in ionic ones."}, "notes": ["HSE06's band edges were sought on its k-mesh, at points where the ground state's bands lie at or near their edges, and where its own levels pointed to a narrower gap. So a place that symmetry doesn't fix is usually taken from those bands, and is only rough.", "Coordinates of k are in the reciprocal axes of the conventional cell."], "caution": "The crystal's structure or ground state is in some doubt; see the notes after the results.", "values": {"band_gap_eV": 2.68, "gap_type": "indirect", "valence_top_at": "near k = (0, 0.12, 0)", "conduction_bottom_at": "near k = (0, 0.46, 0)", "least_direct_gap_eV": 3.07, "least_direct_gap_at": "Γ", "band_gap_with_spin_orbit_eV": 2.68}, "structure": {"cell": {"a": 6.779, "b": 3.518, "c": 8.88, "beta": 99.72}, "sites": [["Ga", "2e", 0.1843, 0.25, 0.3206], ["Al", "2e", 0.3263, 0.25, 0.8815], ["S", "2e", 0.435, 0.25, 0.1475], ["S", "2e", 0.7498, 0.25, 0.5328], ["S", "2e", 0.8985, 0.25, 0.1426]], "relaxed_in": "r²SCAN+rVV10", "starting_structure": "a calculated one from the Alexandria database"}, "ground_state": {"method": "r²SCAN+rVV10", "program": "dft", "energy_above_hull_meV_per_atom": 107, "band_gap_eV": 2.03, "magnetic_order": "none"}, "notes_on_the_results": {"notes": ["Spin–orbit coupling doesn't change the gap in r²SCAN on this structure, and so is taken not to change HSE06's.", "The remaining notes are on the crystal's structure and ground state.", "The crystal lies 107 meV per atom above another structure of this formula, one built by analogy with a form of GaCrSe₃, in space group Pnma."]}, "run_times": {"this_property": ["HSE06 single point with band energies (10 atoms, 48 k-points, bands at 5 k-points): 24 s on 16 vCPUs (Intel Xeon).", "r²SCAN single point, 2 runs (10 atoms): 7 s (48 k-points) and 15 s (168 k-points) on 4 vCPUs (Intel Xeon).", "r²SCAN single point with band energies (10 atoms, 48 k-points, bands at 110 k-points): 8 s on 16 vCPUs (Intel Xeon).", "r²SCAN single point with band energies, 2 runs (10 atoms, 48 k-points): 8 s (bands at 9 k-points) and 12 s (bands at 28 k-points) on 4 vCPUs (Intel Xeon).", "r²SCAN+SOC single point with band energies (10 atoms, 48 k-points, with a search for the band edges over many further k-points): 12 s on 16 vCPUs (Intel Xeon).", "Together these used 15 vCPU-minutes.", "Of these, the runs added for a study of the band edges with spin–orbit coupling (methods run: r²SCAN, r²SCAN+SOC) used 8.1 vCPU-minutes.", "A calculation may also rest on runs that weren't added for it."]}}